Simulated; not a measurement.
{"formula": "Ni6CuGa5", "space_group": "Cmmm", "property": "Bader charges", "method": {"name": "r²SCAN, with Bader's analysis of the density", "program": "our DFT code", "known_error": "In our tests on over 100 crystals, our DFT code's and VASP's mean charges of an element differed by 0.01 e in the median, and by about 0.3 e at most, in perchlorates, where our DFT code's match a calculation with all the electrons."}, "notes": ["A Bader charge is not an oxidation state: in a salt it's usually smaller, and in an alloy it also counts how the atoms share the space.", "Our own script averages the atoms' charges, and gives any maximum of the density on a bond between two like atoms of a non-metal or metalloid to those atoms.", "Electrons between the atoms, as in an electride, count as an atom's unless the density has a maximum there."], "values": {"mean_charges_e": {"Ni": -0.3, "Cu": 0.02, "Ga": 0.35}, "mean_basin_volumes_Å3": {"Ni": 11.9, "Cu": 11.3, "Ga": 11.7}}, "structure": {"cell": {"a": 3.975, "b": 11.965, "c": 5.926}, "sites": [["Ni", "4k", 0, 0, 0.2646], ["Ni", "8n", 0, 0.3297, 0.2459], ["Cu", "2b", 0.5, 0, 0], ["Ga", "2c", 0.5, 0, 0.5], ["Ga", "4i", 0, 0.1574, 0], ["Ga", "4j", 0, 0.1684, 0.5]], "relaxed_in": "r²SCAN", "starting_structure": "a calculated one from the Alexandria database"}, "ground_state": {"method": "r²SCAN", "program": "our DFT code", "energy_above_hull_meV_per_atom": 26, "magnetic_order": "none"}, "run_times": {"this_property": ["Our DFT code, r²SCAN single point with Bader charges (12 atoms, 600 k-points): 75 s on 4 vCPUs (AMD EPYC)."]}}